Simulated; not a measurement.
{"formula": "TiTaCAs", "space_group": "P-3m1", "property": "electric field gradients and quadrupole couplings", "method": {"name": "r²SCAN", "program": "dft", "known_error": "In our tests on 74 crystals, 83 quadrupole couplings of various elements lay typically 10% from the measured ones, and within 25% four times in five, though small ones can be far off."}, "notes": ["The gradients are for atoms at rest. Vzz is the tensor's principal value of largest size. A coupling is the size of eQVzz/h, for the isotope's tabulated quadrupole moment Q (Stone, IAEA, INDC(NDS)-0833, 2021). A site's number counts its element's sites in the structure's order.", "Spin–orbit coupling is left out, which can move the gradients at and beside Ta. In our tests it moved some heavy elements' by next to nothing, and Bi's in Bi₂Se₃ by over half."], "caution": "Some of these results are doubtful; see the notes after them.", "values": {"sites": {"Ti": {"Vzz_1e21_V_per_m2": 0.56, "asymmetry": 0.0, "isotope": "49Ti", "quadrupole_coupling_size_MHz": 3.34, "highest_NQR_line_MHz": 0.715}, "Ta": {"Vzz_1e21_V_per_m2": -2.37, "asymmetry": 0.0, "isotope": "181Ta", "quadrupole_coupling_size_MHz": 182, "highest_NQR_line_MHz": 39.0}, "C1": {"Vzz_1e21_V_per_m2": 0.25, "asymmetry": 0.0}, "C2": {"Vzz_1e21_V_per_m2": 0.19, "asymmetry": 0.0}, "As": {"Vzz_1e21_V_per_m2": -4.6, "asymmetry": 0.0, "Vzz_axis": "along c", "isotope": "75As", "quadrupole_coupling_size_MHz": 34.6, "highest_NQR_line_MHz": 17.3}}}, "structure": {"cell": {"a": 3.278, "c": 11.803}, "sites": [["Ti", "2d", "1/3", "2/3", 0.0941], ["Ta", "2d", "1/3", "2/3", 0.4029], ["C", "1a", 0, 0, 0], ["C", "1b", 0, 0, 0.5], ["As", "2d", "1/3", "2/3", 0.7531]], "relaxed_in": "r²SCAN", "starting_structure": "a calculated one from the Open Quantum Materials Database"}, "ground_state": {"method": "r²SCAN", "program": "dft", "energy_above_hull_meV_per_atom": 25, "magnetic_order": "none"}, "notes_on_the_results": {"notes": ["By Löwdin's projections, As's p orbital along the axis of Vzz holds 1.33 electrons, and the two across it 1.23 each on average. These counts move charge from anions to cations, so they compare only between sites with like neighbours, and to about 0.03 electron. In our tests an imbalance of under 0.2 electron followed the gradient poorly.", "At Ti, Ta, C1 and C2, a coarser mesh of k-points may change the gradient by up to a quarter, or by 0.04 × 10²¹ V/m² where it is small.", "The remaining notes are on the crystal's structure and ground state.", "The crystal lies 25 meV per atom above another structure of this formula, one from OQMD in space group P6_3mc."]}, "run_times": {"this_property": ["r²SCAN single point with electric field gradients, 2 runs (8 atoms): 20 s (2,166 k-points) and 22 s (4,375 k-points) on 16 vCPUs (Intel Xeon).", "r²SCAN single point (8 atoms, 972 k-points): 25 s on 4 vCPUs (Intel Xeon).", "Together these used 13 vCPU-minutes."]}}